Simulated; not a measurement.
{"formula": "Sc2Te3", "space_group": "R-3", "property": "Seebeck coefficient against doping and temperature", "of": {"carriers": "electrons"}, "method": {"name": "Boltzmann equation at a constant relaxation time, on HSE06's bands with spin–orbit coupling, as our own script fitted them to its levels and r²SCAN's", "program": "The DFT code and BoltzTraP2 26.3.1", "known_error": "In our tests on 16 doped crystals with gaps under 1 eV in r²SCAN, it missed 66 measured coefficients by 20 μV/K in the median, and nine in ten by under 70."}, "notes": ["BoltzTraP2 interpolated the bands from 332 k-points that symmetry leaves distinct, and misses further points near the edges by about 1 meV.", "The undoped values hang on the gap, and the coefficient above all on the assumption that electrons and holes have the same relaxation time. At 300 K they hold only for a perfect crystal, since a real one's defects can outnumber so few carriers. At 300 K the coefficient can be tens of μV/K off, since the sums count no state over 18 kT from the Fermi level.", "Each mass is that of one parabolic band with as many electrons and the same conductivity or Seebeck coefficient. Those are of the electrons alone, and count the undoped crystal's own among them.", "The values without an axis are for grains of all orientations side by side.", "While one sign of carrier conducts, the coefficient depends on how the relaxation time changes with energy, and not on its length. The second set of values has scattering in proportion to the density of states, which in doped crystals missed measurements by more, nearly always falling short, and sometimes had the wrong sign.", "The highest power factor is sought among the dopings of 10¹⁷ to 10²¹ per cm³ that give the coefficient the carriers' own sign, and leave the Fermi level within 0.5 eV of the gap.", "Doping only moves the Fermi level in the static crystal's bands, which is crude at 10²¹ per cm³. Phonon drag and polarons are left out, and whether the crystal can be so doped or so heated isn't calculated.", "The remaining notes are on the crystal's structure and ground state.", "The ground state's two gaps alone don't show whether spin–orbit coupling has inverted the bands.", "Without spin–orbit coupling, a narrow gap in r²SCAN+rVV10 of a compound of Sb, Te, Hg or Tl can be too wide as well as too narrow.", "With spin–orbit coupling a gap in r²SCAN+rVV10 is usually too narrow, unless the bands are inverted, so it needn't be nearer the real one than the gap without."], "caution": "Some of these results are doubtful; see the notes after them.", "values": {"net_doping_per_cm3": [1e+18, 1e+19, 1e+20, 1e+21], "seebeck_coefficient_microvolt_per_K": {"300 K": [-656, -458, -259, -66], "600 K": [-297, -500, -308, -108], "900 K": [165, -170, -329, -137]}, "seebeck_coefficient_with_scattering_by_density_of_states_microvolt_per_K": {"300 K": [-643, -445, -250, -64], "600 K": [463, -320, -302, -106], "900 K": [311, 328, -207, -134]}, "seebeck_coefficient_by_axis_microvolt_per_K": {"a": {"300 K": [-656, -458, -260, -65], "600 K": [-357, -498, -305, -103], "900 K": [122, -216, -325, -129]}, "c": {"300 K": [-652, -454, -256, -81], "600 K": [58, -512, -337, -157], "900 K": [296, 57, -363, -190]}}, "conductivity_over_relaxation_time_1e18_per_ohm_m_s": {"300 K": [0.033, 0.33, 3.3, 27], "600 K": [0.045, 0.28, 2.7, 23], "900 K": [0.47, 0.42, 2.4, 20]}, "conductivity_over_relaxation_time_by_axis_1e18_per_ohm_m_s": {"a": {"300 K": [0.046, 0.46, 4.5, 37], "600 K": [0.057, 0.38, 3.7, 32], "900 K": [0.53, 0.52, 3.1, 27]}, "c": {"300 K": [0.0082, 0.082, 0.8, 6.6], "600 K": [0.019, 0.075, 0.73, 7.1], "900 K": [0.34, 0.21, 0.76, 7.6]}}, "undoped_seebeck_coefficient_microvolt_per_K": {"300 K": 480, "600 K": 264, "900 K": 195}, "undoped_seebeck_coefficient_with_scattering_by_density_of_states_microvolt_per_K": {"300 K": 882, "600 K": 444, "900 K": 304}, "undoped_seebeck_coefficient_by_axis_microvolt_per_K": {"a": {"300 K": 399, "600 K": 209, "900 K": 157}, "c": {"300 K": 803, "600 K": 443, "900 K": 307}}, "undoped_conductivity_over_relaxation_time_1e18_per_ohm_m_s": {"300 K": 8.6e-05, "600 K": 0.05, "900 K": 0.5}, "undoped_conductivity_over_relaxation_time_by_axis_1e18_per_ohm_m_s": {"a": {"300 K": 0.0001, "600 K": 0.058, "900 K": 0.56}, "c": {"300 K": 5.2e-05, "600 K": 0.036, "900 K": 0.38}}, "undoped_carriers_of_each_sign_per_cm3": {"300 K": 560000000000000.0, "600 K": 3.7e+17, "900 K": 4.1e+18}, "fermi_level_above_the_conduction_band_bottom_eV": {"300 K": [-0.14, -0.08, -0.02, 0.08], "600 K": [-0.32, -0.21, -0.09, 0.07], "900 K": [-0.41, -0.34, -0.17, 0.05]}, "conductivity_mass_in_electron_masses": {"300 K": [0.84, 0.85, 0.86, 1.0], "600 K": [1.0, 1.0, 1.0, 1.2], "900 K": [1.2, 1.2, 1.2, 1.4]}, "seebeck_mass_in_electron_masses": {"300 K": [3.5, 3.5, 3.4, 2.3], "600 K": [2.6, 2.6, 2.5, 2.0], "900 K": [2.1, 2.1, 2.1, 1.8]}, "highest_power_factor_over_relaxation_time_1e10_W_per_m_K2_s": {"300 K": 26, "600 K": 37, "900 K": 43}, "doping_at_that_power_factor_per_cm3": {"300 K": 3e+20, "600 K": 4e+20, "900 K": 5e+20}, "seebeck_coefficient_at_that_power_factor_microvolt_per_K": {"300 K": -180, "600 K": -185, "900 K": -190}, "gap_of_these_bands_eV": 0.56}, "structure": {"cell": {"a": 7.14, "c": 20.356}, "sites": [["Sc", "3a", 0, 0, 0], ["Sc", "3b", 0, 0, 0.5], ["Sc", "6c", 0, 0, 0.1719], ["Te", "18f", -0.0012, 0.3382, 0.2501]], "relaxed_in": "r²SCAN+rVV10", "starting_structure": "a calculated one from the Open Quantum Materials Database"}, "ground_state": {"method": "r²SCAN+rVV10", "program": "dft", "energy_above_hull_meV_per_atom": 0, "magnetic_order": "none"}, "notes_on_the_results": {"notes": ["The bands are r²SCAN's, corrected by a fit to HSE06's own levels at 34 k-points. Near the edges the fit misses a point that is left out of it by about 2 meV, on average.", "The bands have a gap of 0.56 eV, against a gap of 0.21 eV in r²SCAN with spin–orbit coupling. HSE06 was made self-consistent on a thin k-mesh, which can widen a narrow gap by about 0.05 eV.", "Within 0.3 eV of their bottom, the conduction bands have minima at the zone-boundary point k = (0, 0.5, 1) (one valley) and at Γ (one valley, 0.14 eV higher). Here k is in the reciprocal axes of the conventional cell. Valleys with a barrier of under 15 meV between them count as one.", "The undoped crystal's own electrons and holes change the coefficient by 10 μV/K or more up to 10¹⁸ per cm³ at 600 K and up to 10¹⁹ at 900 K, and the second set's often at heavier doping and lower temperature too. Those values, of which some even have their sign reversed, hang on the gap, and on giving electrons and holes the same relaxation time."]}, "run_times": {"this_property": ["r²SCAN single point, 2 runs (10 atoms): 6 s (50 k-points) and 11 s (162 k-points) on 4 vCPUs (AMD EPYC).", "r²SCAN single point with band energies (10 atoms, 98 k-points, bands at 89 k-points): 10 s on 16 vCPUs (AMD EPYC).", "r²SCAN single point with band energies, 2 runs (10 atoms, 98 k-points): 10 s (bands at 31 k-points) and 11 s (bands at 19 k-points) on 4 vCPUs (AMD EPYC).", "r²SCAN+SOC single point with band energies, 9 runs (10 atoms, 4×4×4 k-mesh): from 6 s (bands at 4 k-points) to 38 s (bands at 60 k-points) on 16 vCPUs, summing to 3.0 min.", "Gaussian-process model of a hybrid's correction to the bands, 3 runs: 1 to 2 s each on 4 vCPUs (AMD EPYC), summing to 5 s.", "HSE06+SOC single point with band energies, 2 runs (10 atoms, 16 k-points, light settings): 1.7 min (bands at 12 k-points) and 8.7 min (bands at 18 k-points) on 16 vCPUs.", "BoltzTraP2, band interpolation and Boltzmann transport (10 atoms, 8 bands, 332 irreducible k-points): 22 s on 4 vCPUs (AMD EPYC).", "BoltzTraP2, band interpolation and search for valleys (10 atoms, 8 bands, 332 irreducible k-points): 17 s on 4 vCPUs (AMD EPYC).", "Together these used 3.7 vCPU-hours."]}}